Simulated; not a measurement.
{"formula": "SrScAu2", "space_group": "P4/mmm", "property": "relaxed structure and formation energy", "method": {"name": "r²SCAN", "program": "our DFT code", "known_error": "On alloys and other crystals with few anions or none in our tests, it missed measured formation enthalpies by 0.05 eV per atom and volumes by 1.5% on average. Its competing phases and elements may have used any of our builds. Put on one zero, their energies agreed within 0.13 meV per atom in nine of ten, but about one magnetic run in fifty ended in another state."}, "notes": ["A learned potential took the relaxation's first steps, and DFT finished it. No distortion of lower symmetry was looked for, except any that an order of spins or orbitals brings, so the crystal may be unstable against one.", "The values with spin–orbit coupling rest on a further run, with no atom moved. All the others leave it out. In our tests on six compounds, our DFT code and VASP differed by 0.01 eV per atom on average in the coupling's effect on the formation energy.", "The hull is built from a list of measured and predicted phases of these elements, in the same method. Most of those were relaxed by a learned potential and then loosely by DFT, which in a few left the potential's cell as it was.", "In our tests the cohesive energies of 22 transition metals missed by 0.4 eV per atom on average, and a compound carries its elements' errors in proportion.", "The states at the Fermi level are averaged over about 0.1 eV.", "The formation energy is relative to fcc Sr (ferromagnetic in r²SCAN, unlike the real metal; the moments lower that metal by about 8 meV per Sr atom), hcp Sc (ferromagnetic in r²SCAN, unlike the real metal; the moments lower that metal by about 40 meV per Sc atom) and fcc Au.", "Our list of phases has no other structure of this formula, so none was compared."], "values": {"formation_energy_eV_per_atom": -0.778, "energy_above_hull_meV_per_atom": 63, "cohesive_energy_eV_per_atom": 3.95, "band_gap_eV": 0.0, "states_at_fermi_level_per_eV_per_atom": 0.8, "unenhanced_sommerfeld_coefficient_mJ_per_K2_per_mol_of_atoms": 1.88, "density_g_per_cm3": 9.47, "volume_Å3_per_atom": 23.07, "magnetic_order": "none", "formation_energy_with_spin_orbit_eV_per_atom": -0.807, "band_gap_with_spin_orbit_eV": 0.0, "states_at_fermi_level_with_spin_orbit_per_eV_per_atom": 0.72, "dimensions_of_bonding": 3, "is_polar": false, "nearest_neighbours_Å": {"Sc–Au": 2.9, "Sr–Au": 3.35}, "neighbours": {"Sr": "8 Au at 3.35 Å, 4 Sr at 3.53 Å and 2 Sc at 3.71 Å", "Sc": "8 Au at 2.90 Å, 4 Sc at 3.53 Å and 2 Sr at 3.71 Å", "Au": "4 Sc at 2.90 Å, 5 Au (1 at 2.95 and 4 at 3.53 Å) and 4 Sr at 3.35 Å"}, "lowest_mixture_of_other_formulas": [{"formula": "SrAu", "space_group": "P2_1/m", "share_of_atoms": 0.5, "formation_energy_eV_per_atom": -0.822, "structure_is_from": "the Materials Project"}, {"formula": "ScAu", "space_group": "Cmcm", "share_of_atoms": 0.5, "formation_energy_eV_per_atom": -0.86, "structure_is_by_analogy": true}], "energy_above_that_mixture_meV_per_atom": 63}, "structure": {"cell": {"a": 3.529, "c": 7.412}, "sites": [["Sr", "1a", 0, 0, 0], ["Sc", "1b", 0, 0, 0.5], ["Au", "2h", 0.5, 0.5, 0.301]], "relaxed_in": "r²SCAN", "before_relaxation": {"source": "a calculated one from the Alexandria database", "space_group": "P4/mmm", "cell": {"a": 3.57, "c": 7.422}, "sites": [["Sr", "1a", 0, 0, 0], ["Sc", "1b", 0, 0, 0.5], ["Au", "2h", 0.5, 0.5, 0.2996]]}}, "notes_on_the_results": {"notes": ["The ScAu in the mixture lies 5 meV per atom below a measured form, which is in space group Pm-3m (COD 1510291).", "No lower state came from starting with parallel or opposed spins."]}, "run_times": {"relaxation_and_ground_state": ["The learned potential PET-MAD, first guess at the structure, which DFT may not use (4 atoms): 11 s on 4 vCPUs (AMD EPYC).", "Our DFT code, r²SCAN single point, 15 runs: from 5 s (4 atoms, 392 k-points, light settings) to 29 s (8 atoms, 196 k-points, spin-polarised, light settings) on 4 vCPUs (Intel Xeon), summing to 3.2 min.", "Our DFT code, r²SCAN relaxation (4 atoms, 432 k-points, 4 steps): 7 s on 4 vCPUs (Intel Xeon).", "Our DFT code, r²SCAN relaxation (4 atoms, 2,366 k-points, 4 steps): 6 s on 16 vCPUs (AMD EPYC).", "Our DFT code, r²SCAN single point with band energies (4 atoms, 486 k-points, bands at 234 k-points): 14 s on 4 vCPUs (Intel Xeon).", "Our DFT code, r²SCAN single point with density of states (4 atoms, 1,600 k-points): 28 s on 4 vCPUs (Intel Xeon).", "Our DFT code, r²SCAN+SOC single point with density of states (4 atoms, 1,600 k-points): 25 s on 16 vCPUs (Intel Xeon).", "Together these used 25 vCPU-minutes."]}}